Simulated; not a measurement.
{"formula": "Pb2MnWO6", "space_group": "Fm-3m", "property": "magnetocrystalline anisotropy and orbital moments", "method": {"name": "r²SCAN with spin–orbit coupling, in the projected form, by second variation", "program": "dft", "known_error": "On insulators with first-row d³ or high-spin d⁵ ions in our tests, it missed the measured anisotropy by up to 0.35 meV per magnetic atom. On eight of those in the DFT code, second variation missed by up to 0.13 meV, which was half of that crystal's measured value, and gave the wrong sign for one with a tiny anisotropy. r²SCAN has no unique form for spins that can tilt. On 60 random magnets with small cells, in the DFT code but with older PAW data and coarser k-meshes, the spin–orbit part in its multicollinear form, which we trust less, differed from the projected form's by a median of 21%, and had the other sign for 6. In the projected form, second variation came within 10% of self-consistent runs for 56 of the 58 of those that had both."}, "notes": ["In the calculated order, spins are opposed in half of the Mn–Mn pairs at 5.73 Å and in all at 8.10 Å. The real crystal's pattern can be another.", "Spin–orbit coupling is added to the collinear state by second variation. In r²SCAN the spin moments within atomic spheres are Mn ±4.14 μB. This calculation leaves out the U, so its moments and gap differ from the ground state's. Without spin–orbit coupling, and on a rough k-mesh, the gap is about 1.0 eV.", "The anisotropy is for 0 K, and includes the dipolar energy. We haven't tested the orbital moments against measurements.", "The remaining notes are on the crystal's structure and ground state.", "A real form can lie above another if it is made at high pressure or temperature. DFT can also misrank two forms, as r²SCAN puts rutile above anatase, and hcp Co above bcc.", "In our tests on oxides, the gap in r²SCAN with a U missed measured ones by 0.5 eV on average, and was about as often too wide as too narrow.", "With spin–orbit coupling a gap in r²SCAN+U is usually too narrow, so it needn't be nearer the real one than the gap without.", "r²SCAN+U can choose the wrong magnetic order, or give one to a crystal that really has none."], "caution": "The crystal's structure or ground state is in some doubt; see the notes after the results.", "values": {"anisotropy_constant_MJ_per_m3": -0.054, "anisotropy_energy_meV_per_magnetic_atom": -0.045, "easy_plane_at_right_angles_to": "[1 1 −1]", "direction_is_clear_of_the_known_error": false, "orbital_moments_μB": {"spins along [1 1 −1]": {"Mn": 0.015}, "spins along [1 −1 0]": {"Mn": 0.015}}}, "structure": {"cell": {"a": 8.101}, "sites": [["Pb", "8c", 0.25, 0.25, 0.25], ["Mn", "4a", 0, 0, 0], ["W", "4b", 0.5, 0.5, 0.5], ["O", "24e", 0.2633, 0, 0]], "relaxed_in": "r²SCAN+U (U = 1.7 eV on Mn and 3 eV on W)", "starting_structure": "a calculated one from the Materials Project"}, "ground_state": {"method": "r²SCAN+U", "program": "dft", "energy_above_hull_meV_per_atom": 44, "magnetic_order": "antiferromagnetic"}, "notes_on_the_results": {"notes": ["The spins come out lying in the plane at right angles to [1 1 −1]. Along [1 1 −1] they cost 0.045 meV per magnetic atom more, so K = −0.054 MJ/m³, to within about 0.001 from the k-points and their smearing. K is less than semilocal functionals usually miss by in an insulator, so which direction is easier isn't settled. The order has less symmetry than the crystal, and this is for the domain whose spins are reversed by the shortest step along [110] and kept by that along [011].", "In meV per magnetic atom, the energy along [1 −1 0] less that along [1 1 −1] is made of +0.005 from spin–orbit coupling in second variation and −0.050 from the dipolar fields between the atoms (without a sample's shape). Half the change in each element's spin–orbit energy is Pb +0.002, Mn +0.001, W +0.006, O +0.000. That splits what two elements cause together equally between them, and would add up to the first part if second order were exact. Here the shares add up to +0.009, which is far from it, so they are at best a rough guide to which element causes the anisotropy.", "Orbital moments are means over a site's atoms, projected on orthogonalised (Löwdin) atomic orbitals, in second variation, and positive where parallel to the atom's spin.", "The dipolar part is summed over the spin density of the run without spin–orbit coupling. It leaves out each atom's field on itself, taking an atom to be all the points that lie nearest to it.", "In its projected form, r²SCAN sees the spin density only along the direction that is being tested, so a tilt of the spins away from that direction has no exchange field.", "By the DFT code's own check, second variation's spin–orbit part may be off even in sign, through terms of higher order in the coupling or too coarse a k-mesh.", "The finest k-mesh has 256 points, with a smearing of 0.05 eV. The directions are compared by their free energies at that smearing. The PAW data and the cutoff, of 594 eV, are the defaults of the DFT code.", "The remaining notes are on the crystal's structure and ground state.", "The crystal lies 44 meV per atom above another structure of this formula, one from the Materials Project in space group Pnma."]}, "run_times": {"this_property": ["r²SCAN single point (20 atoms, 32 k-points, spin-polarised): 24 s on 4 vCPUs (Intel Xeon).", "NumPy and SciPy, dipolar sum over the spin density: 23 s on 4 vCPUs (Intel Xeon).", "r²SCAN single point with force-theorem magnetic anisotropy, continued from the converged state, 2 runs (20 atoms, 32 k-points, spin-polarised): 93 s and 2.2 min (256-point k-mesh for the non-self-consistent bands) on 4 vCPUs (Intel Xeon).", "Together these used 18 vCPU-minutes."]}}